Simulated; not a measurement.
{"formula": "Na2TlPbCl6", "space_group": "R3", "property": "magnetic ground state among collinear orders", "method": {"name": "r²SCAN+rVV10", "program": "dft", "known_error": "On insulators without a U in our tests, it told rightly whether a magnet has a net moment or is an antiferromagnet in 124 of 135, missed measured ordered moments by 0.4 μB on average, and gave an order to 9 of 22 that really have none. Its competing phases and elements may have used any of our builds. Put on one zero, their energies agreed within 0.13 meV per atom in nine of ten, but about one magnetic run in fifty ended in another state."}, "notes": ["The moments are spins alone, and a site's is that within a sphere whose radius is about 0.4 of its atom's shortest bond.", "A label such as Cl1 counts that element's sites, in the structure's order.", "The values with spin–orbit coupling rest on a further run, with no atom moved and the spins started along c. All the others leave it out."], "caution": "Some of these results are doubtful; see the notes after them.", "structure": {"cell": {"a": 7.1, "c": 18.84}, "sites": [["Na", "3a", 0, 0, 0], ["Na", "3a", 0, 0, 0.4997], ["Tl", "3a", 0, 0, 0.2012], ["Pb", "3a", 0, 0, 0.7019], ["Cl", "9b", 0.0127, 0.3095, 0.5976], ["Cl", "9b", 0.021, 0.7114, 0.0979]], "relaxed_in": "r²SCAN+rVV10", "starting_structure": "a calculated one from the Alexandria database"}, "values": {"magnetic_order": "antiferromagnetic", "kind_of_order_is_decided_in_this_method": true, "net_moment_μB_per_formula_unit": 0.0, "site_moments_μB": {"Tl": [0.26, -0.26], "Cl1": [0.1, -0.1], "Cl2": [0.06, -0.06]}, "with_spin_orbit": {"sizes_of_spin_moments_μB": {"Tl": 0.26}}, "without_it_on_the_same_k_points": {"sizes_of_spin_moments_μB": {"Tl": 0.26}}, "list_of_orders": [{"order": "the ground state's order (spins opposed in 2/3 of the Tl–Tl pairs at 7.10 Å and 1/3 at 7.50 Å)", "energy_meV_per_magnetic_atom": -7.6}, {"order": "spins opposed in 2/3 of the Tl–Tl pairs at 7.10 Å and 2/3 at 7.50 Å", "energy_meV_per_magnetic_atom": -3.3}, {"order": "spins opposed in none of the Tl–Tl pairs at 7.10 Å and all at 7.50 Å", "energy_meV_per_magnetic_atom": -3.2}, {"order": "parallel spins", "energy_meV_per_magnetic_atom": 0}]}, "ground_state": {"method": "r²SCAN+rVV10", "program": "dft", "energy_above_hull_meV_per_atom": 85}, "notes_on_the_results": {"notes": ["By their coarse meshes of k-points, the list's energies can be several meV off.", "Spins are opposed in 2/3 of the Tl–Tl pairs at 7.10 Å and in 1/3 at 7.50 Å. The spins form alternating (101) layers, 5.8 Å apart. With its spins parallel, the net moment is 0.99 μB per formula unit, which counts the spin outside the spheres too.", "This is the lowest state found from five collinear starts. The list's distances and energies, per Tl, are from rougher runs with fewer k-points, on the structure relaxed from parallel spins. With the full k-points, and relaxed only where that promised a gain, this state lies 8.0 meV per Tl below parallel spins. Relaxing this order promised next to no gain, so its structure is the one to which the parallel start relaxed. The list leaves out the state without moments, which lies at +55. In the list, the state at 0 is a metal.", "In r²SCAN+rVV10, a gap as narrow as this crystal's is often half the real one, or less."]}}